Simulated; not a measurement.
{"formula": "LiCaVO4", "space_group": "Cmcm", "property": "lattice thermal conductivity", "of": {"temperature_K": 300}, "method": {"name": "the phonons' Boltzmann equation with three-phonon, four-phonon and isotope scattering, and wave-like tunnelling between branches, on forces from r²SCAN", "program": "The DFT code, phono3py 4.13 and FourPhonon 1.3, with our own scripts for the force constants", "known_error": "In our test of r²SCAN near 300 K on 44 crystals that are bonded in three dimensions, it lay typically 13% above single crystals' measured values and 50% above polycrystals', and one in ten was off by a factor of 2."}, "notes": ["The crystal is taken as perfectly ordered, and any mixing of its elements on one kind of site, as in a solid solution, would usually lower the conductivity, and greatly if their masses differ widely.", "The conductivity is a mean over directions, for the perfect lattice as it is at 0 K, whether or not that survives to this temperature.", "The force constants were fitted to the forces in 100 randomly displaced supercells, with Born charges found by perturbation theory with r²SCAN.", "The strongest bonds set the cubic forces' share, which says little of a loosely held atom.", "The carriers' medians are weighted by the heat that each mode carries, and that of the free path needn't be the product of the other two. These medians follow whichever modes still carry the heat, so more scattering can raise them.", "Branches are counted from the lowest at each wavevector.", "The phonons' mesh has 630 wavevectors, and a listed mode's share of the heat is that of all its equivalent wavevectors together. The modes nearest Γ also stand for the longer waves that the mesh misses, so their shares, and those of the lowest frequencies, depend on the mesh.", "Tunnelling between branches is in the conductivity, and is left out of the shares of the heat and of the medians.", "An element's sites are numbered in the order in which the structure lists them.", "Wavevectors q are in the reciprocal axes of the conventional cell. After ≡ comes the shortest equivalent one.", "The remaining notes are on the crystal's structure and ground state.", "In a chromate or an alkali metal's vanadate, the gap in r²SCAN can be too wide, as four were by 15 to 23% in our tests."], "structure": {"cell": {"a": 5.996, "b": 9.018, "c": 6.597}, "sites": [["Li", "4c", 0, 0.3443, 0.25], ["Ca", "4a", 0, 0, 0], ["V", "4c", 0, 0.638, 0.25], ["O", "8f", 0, 0.2584, 0.536], ["O", "8g", 0.2268, 0.5182, 0.25]], "relaxed_in": "r²SCAN", "starting_structure": "a calculated one, made by putting other elements into a structure from the Materials Project or the Crystallography Open Database and relaxing it with the learned potential PET-OMat"}, "values": {"conductivity_W_per_m_K": 5.4, "conductivity_by_axis_W_per_m_K": {"a": 6.0, "b": 4.4, "c": 5.7}, "isotopically_pure_conductivity_W_per_m_K": 5.4, "conductivity_in_100_nm_grains_W_per_m_K": 4.2, "conductivity_by_axis_within_one_100_nm_grain_W_per_m_K": {"a": 4.5, "b": 3.4, "c": 4.5}, "frequency_below_which_heat_is_carried_in_100_nm_grains_cm-1": {"50%": 89, "90%": 218}, "percent_of_heat_by_the_lowest_three_branches_in_100_nm_grains": 65, "lattice_thermal_diffusivity_mm2_per_s": 2.2, "isochoric_heat_capacity_MJ_per_m3_K": 2.43, "heat_carriers": {"median_free_path_nm": 21, "median_speed_km_per_s": 3.3, "median_lifetime_ps": 5.6, "percent_of_heat_capacity_that_carries_half_the_heat": 1.3}, "frequency_below_which_heat_is_carried_cm-1": {"50%": 75, "90%": 195}, "percent_of_heat_by_frequency_cm-1": {"0 to 50": 22, "50 to 100": 44, "100 to 150": 18, "150 to 200": 6, "200 to 250": 3, "250 to 300": 2, "over 300": 4}, "percent_of_heat_by_branch": {"1": 28, "2": 25, "3": 19, "4": 6, "5": 3, "6": 2, "7 to 42": 16}, "modes_that_carry_the_most_heat": [{"branch": 3, "at": "q = (1/9, 0, 0)", "equivalent_wavevectors": 2, "frequency_cm-1": 47, "speed_km_per_s": 7.3, "lifetime_ps": 22, "percent_of_heat": 2.6}, {"branch": 3, "at": "q = (1/9, 1/5, 0)", "equivalent_wavevectors": 4, "frequency_cm-1": 60, "speed_km_per_s": 6.1, "lifetime_ps": 13, "percent_of_heat": 2.3}, {"branch": 2, "at": "q = (1/9, 1/5, 1/7)", "equivalent_wavevectors": 8, "frequency_cm-1": 52, "speed_km_per_s": 4.3, "lifetime_ps": 14, "percent_of_heat": 2.2}, {"branch": 3, "at": "q = (0, 1/5, 0)", "equivalent_wavevectors": 2, "frequency_cm-1": 54, "speed_km_per_s": 7.0, "lifetime_ps": 12, "percent_of_heat": 1.8}, {"branch": 3, "at": "q = (1/9, 0, 1/7)", "equivalent_wavevectors": 4, "frequency_cm-1": 67, "speed_km_per_s": 6.7, "lifetime_ps": 8.5, "percent_of_heat": 1.8}, {"branch": 2, "at": "q = (1/9, 1/5, 0)", "equivalent_wavevectors": 4, "frequency_cm-1": 44, "speed_km_per_s": 4.7, "lifetime_ps": 17, "percent_of_heat": 1.7}, {"branch": 1, "at": "q = (0, 1/5, 1/7)", "equivalent_wavevectors": 4, "frequency_cm-1": 35, "speed_km_per_s": 3.5, "lifetime_ps": 26, "percent_of_heat": 1.6}, {"branch": 3, "at": "q = (1/9, 1/5, 1/7)", "equivalent_wavevectors": 8, "frequency_cm-1": 75, "speed_km_per_s": 5.8, "lifetime_ps": 5.6, "percent_of_heat": 1.6}], "heat_capacity_weighted_anharmonic_linewidth_percent_of_frequency": 3.8, "cubic_forces_at_classical_thermal_displacements_percent_of_harmonic": 16, "four_phonon_percent_of_heat_carrying_phonons_scattering": 8, "tunnelling_percent_of_conductivity": 8}, "ground_state": {"method": "r²SCAN", "program": "dft", "energy_above_hull_meV_per_atom": 19, "magnetic_order": "none"}, "notes_on_the_results": {"notes": ["The conductivity would be 9% higher without four-phonon scattering, and unchanged in the relaxation-time approximation.", "Our own correction for the longest sound waves, which phono3py's mesh samples poorly, gives 11% of the conductivity.", "The grains' walls are taken to scatter every phonon. The conductivity in grains includes 0.42 W/(m K) of tunnelling, which was calculated again with the walls' scattering added to the modes' widths. The values by axis within one grain include tunnelling.", "Tunnelling isn't calculated again for the mean values without four-phonon scattering and with one isotope of each element, but is held at 0.42 W/(m K).", "By the fitted force constants, the lowest optical mode at Γ is 102 cm⁻¹, moving the atoms mostly along c, with 49% of its kinetic energy on O (49% on O1) and 42% on V; and the lowest mode of the waves that double the cell, at the zone-boundary point q = (1, 0, 0) ≡ (0, 1, 0), is 61 cm⁻¹, moving the atoms mostly along c, with 44% of its kinetic energy on O (32% on O1 and 12% on O2), 34% on V and 16% on Ca. A mode can be low because its atoms are heavy, so these shares needn't show which atom is held most loosely.", "A separate calculation of its harmonic spectrum, by frozen waves, found no imaginary mode at its own wavevectors.", "The remaining notes are on the crystal's structure and ground state.", "The crystal lies 19 meV per atom above another structure of this formula, one from our own calculations in space group P2_1/c."]}, "run_times": {"this_property": ["Drawing of randomly displaced supercells: 2 s on 4 vCPUs (AMD EPYC).", "r²SCAN single point, 60 runs: from 16 s (56 atoms, 4 k-points) to 62 s (70 atoms, 4 k-points) on 4 vCPUs (Intel Xeon), summing to 31 min.", "r²SCAN single point, 44 runs: from 4 s (56 atoms, 2×2×2 k-mesh) to 48 s (70 atoms, 2×2×2 k-mesh) on 16 vCPUs, summing to 8.6 min.", "r²SCAN DFPT permittivity and Born charges with their ground state (14 atoms, 48 k-points, further k-points of its own for the field's response): 12 s on 16 vCPUs (Intel Xeon).", "phono3py and FourPhonon, phonon Boltzmann transport with three-phonon scattering and randomly sampled four-phonon processes, after a fit of force constants to given forces (14 atoms, 630 three-phonon q-points): 5.0 min on 16 vCPUs (AMD EPYC).", "Together these used 5.8 vCPU-hours."]}}